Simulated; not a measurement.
{"series": "Capture at the levels of Mo_Al in wurtzite AlN", "what_changes": "the charge", "about": "These values are gathered from the members' own records, and the series may have further members that aren't given here. A pair of members is compared in the methods that have both. The methods disagree on it if two put it in opposite orders, each by more than any stated margin, and it's otherwise too close to tell if one is within that margin. Signs are counted likewise. A percentage is null where the mean size is within the margin. Agreement between methods doesn't show that they're right.", "quantities": [{"quantity": "the level above the valence band, in eV", "methods_and_checks": ["DFT, in supercells of 120 to 224 sites, with the screened hybrid HSE06, r²SCAN with 1/ε∞ of exact exchange (DD-r²SCAN), the middle-range hybrid HISS and plain r²SCAN. Each has its own band edges and its own curves, along the line between the two charges' minima. A small v is a vacancy. HSE06's levels passed their lab check, missing 55 measured ones, mostly in Si, Ge and GaN, by 0.13 eV on average (10% of the gap), while HISS's and r²SCAN's failed it. HSE06's differences within a host missed by 0.14 eV, nearly their own mean size, its only three in oxides were about 0.4 eV too shallow, and no gate oxide or silicon nitride was checked."], "members": [{"member": "(+3/+2)", "DD-r²SCAN": 1.35, "HISS": 1.2, "r²SCAN": 0.59}, {"member": "(+2/+1)", "HSE06": 1.64, "DD-r²SCAN": 1.95, "HISS": 1.86, "r²SCAN": 1.17}, {"member": "(+1/0)", "note": "Its own record has further notes.", "HSE06": 3.75, "DD-r²SCAN": 4.33, "HISS": 4.18, "r²SCAN": 3.32}, {"member": "(0/-1)", "note": "Its own record has further notes.", "HSE06": 4.29, "DD-r²SCAN": 4.78, "HISS": 4.75, "r²SCAN": 3.8}, {"member": "(-1/-2)", "HSE06": 5.07, "DD-r²SCAN": 5.57, "HISS": 5.63, "r²SCAN": 4.5}]}, {"quantity": "the mean of the two charges' relaxation energies, in eV", "methods_and_checks": ["DFT, in supercells of 120 to 224 sites, with the screened hybrid HSE06, r²SCAN with 1/ε∞ of exact exchange (DD-r²SCAN), the middle-range hybrid HISS and plain r²SCAN. Each has its own band edges and its own curves, along the line between the two charges' minima. A small v is a vacancy. These missed their lab check: 20 in HSE06, mostly in GaN, were too large by 0.17 eV on average (53% of their mean), as an offset and not a factor, though changes within a host were good to 28%."], "members": [{"member": "(+3/+2)", "HSE06": 0.78, "DD-r²SCAN": 0.82, "HISS": 0.87, "r²SCAN": 0.71}, {"member": "(+2/+1)", "HSE06": 0.77, "DD-r²SCAN": 0.8, "HISS": 0.85, "r²SCAN": 0.71}, {"member": "(+1/0)", "note": "Its own record has further notes.", "HSE06": 0.74, "DD-r²SCAN": 0.77, "HISS": 0.8, "r²SCAN": 0.71}, {"member": "(0/-1)", "note": "Its own record has further notes.", "HSE06": 0.71, "DD-r²SCAN": 0.76, "HISS": 0.78, "r²SCAN": 0.71}, {"member": "(-1/-2)", "HSE06": 0.88, "DD-r²SCAN": 0.97, "HISS": 0.94}]}, {"quantity": "the classical barrier to capturing an electron, in eV, where the level is in the gap and the curves give one under 2.5", "methods_and_checks": ["DFT, in supercells of 120 to 224 sites, with the screened hybrid HSE06, r²SCAN with 1/ε∞ of exact exchange (DD-r²SCAN), the middle-range hybrid HISS and plain r²SCAN. Each has its own band edges and its own curves, along the line between the two charges' minima. A small v is a vacancy. These missed their lab check: half of 16 in HSE06 were 0.12 to 2.3 eV where the measured activation energy is under 0.09, so a high one doesn't show that the real capture is slow."], "members": [{"member": "(+3/+2)", "note": "HSE06's is over 2.5."}, {"member": "(+2/+1)", "note": "HSE06's is over 2.5."}, {"member": "(+1/0)", "note": "Its own record has further notes. HSE06's, DD-r²SCAN's, HISS's and r²SCAN's rest on an extended curve."}, {"member": "(0/-1)", "note": "Its own record has further notes."}, {"member": "(-1/-2)", "HSE06": 0.04, "DD-r²SCAN": 0.0, "HISS": 0.0, "r²SCAN": 0.07}]}, {"quantity": "the classical barrier to capturing a hole, in eV, where the level is in the gap and the curves give one under 2.5", "methods_and_checks": ["DFT, in supercells of 120 to 224 sites, with the screened hybrid HSE06, r²SCAN with 1/ε∞ of exact exchange (DD-r²SCAN), the middle-range hybrid HISS and plain r²SCAN. Each has its own band edges and its own curves, along the line between the two charges' minima. A small v is a vacancy. These missed their lab check: half of 16 in HSE06 were 0.12 to 2.3 eV where the measured activation energy is under 0.09, so a high one doesn't show that the real capture is slow."], "members": [{"member": "(+3/+2)", "HSE06": 0.02, "DD-r²SCAN": 0.09, "HISS": 0.03, "r²SCAN": 0.0}, {"member": "(+2/+1)", "note": "HSE06's, DD-r²SCAN's, HISS's and r²SCAN's rest on an extended curve.", "r²SCAN": 0.08}, {"member": "(+1/0)", "note": "Its own record has further notes. HSE06's is over 2.5."}, {"member": "(0/-1)", "note": "Its own record has further notes. HSE06's is over 2.5."}, {"member": "(-1/-2)", "note": "HSE06's is over 2.5."}]}]}